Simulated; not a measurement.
{"formula": "FeCO3", "space_group": "C2/c", "property": "how the gap and the moments change with volume and pressure", "method": {"name": "a calculation under pressure, starting from the crystal as relaxed in r²SCAN+U (U = 2.5 eV on Fe)", "program": "our DFT code", "run_in": "r²SCAN+U", "as_run": ["Our DFT code calculated the response to pressure, in r²SCAN+U."], "in_general": "The crystal is held at 2% less and more volume, or 1% if its gap is narrow, with its shape and atoms relaxed, in the ground state's own method and magnetic order. The gap is that method's own, and not a hybrid's. No slope counts where the two sides differ widely, as when another band edge or spin state takes over. Our DFT code or VASP gives each cell's forces, stress, moments and levels. Our DFT code relaxes the atoms, and our own scripts do so for VASP, whose stress they correct for its cutoff. They also choose the cells and take differences."}, "values": {"gap's_slope_with_the_logarithm_of_the_volume_in_eV": 2.05, "gap's_slope_with_pressure_in_meV_per_GPa": -17.3, "least_direct_gap's_slope_with_the_logarithm_of_the_volume_in_eV": 1.9, "growth_of_the_moments_for_1%_more_volume_in_%": 0.06, "bulk_modulus_under_hydrostatic_pressure_in_GPa": 119}, "structure": {"cell": {"a": 8.231, "b": 4.65, "c": 5.779, "beta": 117.69}, "sites": [["Fe", "4c", 0.25, 0.25, 0], ["C", "4e", 0, 0.2483, 0.25], ["O", "4e", 0, 0.5238, 0.25], ["O", "8f", 0.1359, 0.1091, 0.252]], "relaxed_in": "r²SCAN+U (U = 2.5 eV on Fe)", "starting_structure": "a measured one from the Crystallography Open Database"}, "notes_on_the_results": {"notes": ["Our DFT code calculated the response to pressure, in r²SCAN+U.", "Under pressure: with 2% less and more volume (steps of 0.02 in ln V), and the shape and atoms relaxed, in the same magnetic order, the pressure changes by +2.48 and −2.26 GPa, which is a bulk modulus of 119 GPa. Each 1% of volume changes a by 0.22%, b by 0.20% and c by 0.52%.", "The r²SCAN+U gap changes by −43 meV when squeezed and by +39 meV when stretched, so dE/d ln V is 2.05 eV and dE/dP is −17.3 meV per GPa.", "The least direct gap changes by −40 meV when squeezed and by +36 meV when stretched, so its dE/d ln V is 1.90 eV and its dE/dP is −16.0 meV per GPa.", "The integral of the spin density's size, which is 0.79 μB per atom, changes by −0.11% when squeezed and by +0.11% when stretched, so d ln m/d ln V is 0.06."]}, "run_times": {"this_calculation": ["Our DFT code, r²SCAN+U relaxation in a fixed cell, 9 runs (20 atoms, 224 k-points, spin-polarised): from 77 s (1 step) to 12 min (8 steps) on 16 vCPUs, summing to 60 min.", "Our DFT code, r²SCAN+U single point with band energies, 3 runs (20 atoms, 224 k-points, spin-polarised): from 63 s (bands at 96 k-points) to 2.2 min (bands at 101 k-points) on 16 vCPUs, summing to 4.6 min.", "Together these used 17 vCPU-hours."]}}